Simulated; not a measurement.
{"formula": "ZrRuZn11", "space_group": "C2/m", "property": "relaxed structure and formation energy", "method": {"name": "r²SCAN", "program": "dft", "known_error": "On alloys and other crystals with few anions or none in our tests, it missed measured formation enthalpies by 0.05 eV per atom and volumes by 1.5% on average. Its competing phases and elements may have used any of our builds. Put on one zero, their energies agreed within 0.13 meV per atom in nine of ten, but about one magnetic run in fifty ended in another state."}, "notes": ["A learned potential took the relaxation's first steps, and DFT finished it. No distortion of lower symmetry was looked for, except any that an order of spins or orbitals brings, so the crystal may be unstable against one.", "The hull is built from a list of measured and predicted phases of these elements, in the same method. Most of those were relaxed by a learned potential and then loosely by DFT, which in a few left the potential's cell as it was.", "In our tests the cohesive energies of 22 transition metals missed by 0.4 eV per atom on average, and a compound carries its elements' errors in proportion.", "The states at the Fermi level are averaged over about 0.1 eV.", "A label such as Zn1 counts that element's sites, in the structure's order.", "The formation energy is relative to ω-Zr (lower in r²SCAN than its usual form), hcp Ru and hcp Zn.", "Our list of phases has no other structure of this formula, so none was compared."], "values": {"formation_energy_eV_per_atom": -0.153, "energy_above_hull_meV_per_atom": 75, "cohesive_energy_eV_per_atom": 2.32, "band_gap_eV": 0.0, "states_at_fermi_level_per_eV_per_atom": 0.38, "unenhanced_sommerfeld_coefficient_mJ_per_K2_per_mol_of_atoms": 0.88, "density_g_per_cm3": 7.92, "volume_Å3_per_atom": 14.7, "magnetic_order": "none", "dimensions_of_bonding": 3, "is_polar": false, "nearest_neighbours_Å": {"Zn–Zn": 2.51, "Ru–Zn": 2.54, "Zr–Zn": 3.03}, "neighbours": {"Zr": "18 Zn at 3.03 to 3.36 Å and 2 Ru at 3.25 Å", "Ru": "10 Zn (2 at 2.54, 4 at 2.55 and 4 at 2.60 Å) and 2 Zr at 3.25 Å [icosahedron]", "Zn1": "8 Zn (4 at 2.51 and 4 at 2.71 Å), 2 Ru at 2.54 Å and 2 Zr at 3.31 Å [icosahedron]", "Zn2": "10 Zn at 2.52 to 2.68 Å and 2 Zr at 3.36 Å [icosahedron]", "Zn3": "9 Zn at 2.51 to 2.87 Å, 1 Ru at 2.55 Å and 2 Zr at 3.11 and 3.17 Å [distorted icosahedron]", "Zn4": "1 Ru at 2.60 Å, 11 Zn at 2.63 to 3.18 Å and 1 Zr at 3.03 Å"}, "lowest_mixture_of_other_formulas": [{"formula": "ZrRu2Zn20", "space_group": "Fd-3m", "share_of_atoms": 0.625, "formation_energy_eV_per_atom": -0.202, "structure_is_by_analogy": true}, {"formula": "Zr5Zn39", "space_group": "C2/m", "share_of_atoms": 0.239, "formation_energy_eV_per_atom": -0.203, "structure_is_from": "the Materials Project"}, {"formula": "ZrRuZn4", "space_group": "F-43m", "share_of_atoms": 0.135, "formation_energy_eV_per_atom": -0.392, "structure_is_from": "Alexandria"}], "energy_above_that_mixture_meV_per_atom": 75}, "structure": {"cell": {"a": 5.083, "b": 12.431, "c": 6.503, "beta": 111.53}, "sites": [["Zr", "2a", 0, 0, 0], ["Ru", "2c", 0, 0, 0.5], ["Zn", "2d", 0, 0.5, 0.5], ["Zn", "4e", 0.25, 0.25, 0], ["Zn", "8j", 0.1059, 0.3935, 0.2121], ["Zn", "8j", 0.1569, 0.173, 0.3528]], "relaxed_in": "r²SCAN", "before_relaxation": {"source": "a calculated one from the Alexandria database", "space_group": "C2/m", "cell": {"a": 5.169, "b": 12.581, "c": 6.579, "beta": 111.52}, "sites": [["Zr", "2a", 0, 0, 0], ["Ru", "2c", 0, 0, 0.5], ["Zn", "2d", 0, 0.5, 0.5], ["Zn", "4e", 0.25, 0.25, 0], ["Zn", "8j", 0.107, 0.3939, 0.2117], ["Zn", "8j", 0.1581, 0.1723, 0.3522]]}}, "notes_on_the_results": {"notes": ["No lower state came from starting with parallel or opposed spins."]}, "run_times": {"relaxation_and_ground_state": ["The learned potential PET-MAD, first guess at the structure, which DFT may not use (13 atoms): 15 s on 4 vCPUs (Intel Xeon).", "r²SCAN single point, 2 runs (13 atoms): 14 s (192 k-points, light settings) and 15 s (48 k-points, spin-polarised) on 4 vCPUs (Intel Xeon).", "r²SCAN single point, 8 runs: from 12 s (13 atoms, 192 k-points, spin-polarised, light settings) to 44 s (26 atoms, 96 k-points, spin-polarised, light settings) on 16 vCPUs, summing to 3.1 min.", "r²SCAN relaxation (13 atoms, 240 k-points, 4 steps): 10 s on 16 vCPUs (AMD EPYC).", "r²SCAN single point with band energies (13 atoms, 240 k-points, bands at 338 k-points): 16 s on 16 vCPUs (Intel Xeon).", "Together these used 60 vCPU-minutes."]}}